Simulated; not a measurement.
{"formula": "Li6GeO4Br2", "space_group": "F-43m", "property": "Bader charges", "method": {"name": "r²SCAN, with Bader's analysis of the density", "program": "our DFT code", "known_error": "In our tests on over 100 crystals, our DFT code's and VASP's mean charges of an element differed by 0.01 e in the median, and by about 0.3 e at most, in perchlorates, where our DFT code's match a calculation with all the electrons."}, "notes": ["A Bader charge is not an oxidation state: in a salt it's usually smaller, and in an alloy it also counts how the atoms share the space.", "Our own script averages the atoms' charges, and gives any maximum of the density on a bond between two like atoms of a non-metal or metalloid to those atoms.", "The remaining notes are on the crystal's structure and ground state.", "The gap in r²SCAN is typically 20 to 30% too narrow, by our tests."], "values": {"mean_charges_e": {"Li": 0.9, "Ge": 2.43, "O": -1.5, "Br": -0.9}, "mean_basin_volumes_Å3": {"Li": 3.4, "Ge": 7.9, "O": 18.4, "Br": 37.5}}, "structure": {"cell": {"a": 8.909}, "sites": [["Li", "24f", 0.2766, 0, 0], ["Ge", "4c", 0.25, 0.25, 0.25], ["O", "16e", 0.3649, 0.3649, 0.3649], ["Br", "4a", 0, 0, 0], ["Br", "4d", 0.75, 0.75, 0.75]], "relaxed_in": "r²SCAN", "starting_structure": "a calculated one, made by putting other elements into a structure from the Materials Project or the Crystallography Open Database and relaxing it with the learned potential PET-OMat"}, "ground_state": {"method": "r²SCAN", "program": "our DFT code", "energy_above_hull_meV_per_atom": 26, "magnetic_order": "none"}, "run_times": {"this_property": ["Our DFT code, r²SCAN single point with Bader charges (13 atoms, 6×6×6 k-mesh): 16 s on 4 vCPUs (Intel Xeon)."]}}